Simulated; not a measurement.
{"formula": "Na2Cu(CO3)2", "space_group": "P2_1/c", "property": "magnetic ground state among collinear orders", "method": {"name": "r²SCAN", "program": "dft", "known_error": "On insulators without a U in our tests, it told rightly whether a magnet has a net moment or is an antiferromagnet in 124 of 135, missed measured ordered moments by 0.4 μB on average, and gave an order to 9 of 22 that really have none. Its competing phases and elements may have used one too. Put on one zero, their energies agreed within 0.13 meV per atom in nine of ten, but about one magnetic run in fifty ended in another state."}, "notes": ["The moments are spins alone, and a site's is that within a sphere whose radius is about 0.4 of its atom's shortest bond.", "A label such as O1 counts that element's sites, in the structure's order."], "caution": "Some of these results are doubtful; see the notes after them.", "values": {"magnetic_order": "ferromagnetic", "kind_of_order_is_decided_in_this_method": false, "net_moment_μB_per_formula_unit": 1.0, "magnetisation_T": 0.092, "site_moments_μB": {"Cu": 0.66, "O1": 0.06, "O2": 0.05}, "list_of_orders": [{"order": "spins opposed in none of the Cu–Cu pairs at 5.07 Å, all at 5.64 Å and none at 6.15 Å", "energy_meV_per_magnetic_atom": -0.2}, {"order": "parallel spins", "energy_meV_per_magnetic_atom": 0}, {"order": "spins opposed in half of the Cu–Cu pairs at 5.07 Å, none at 5.64 Å and all at 6.15 Å", "energy_meV_per_magnetic_atom": 1.5}, {"order": "spins opposed in half of the Cu–Cu pairs at 5.07 Å, half at 5.64 Å and all at 6.15 Å", "energy_meV_per_magnetic_atom": 1.5}, {"order": "spins opposed in all of the Cu–Cu pairs at 5.07 Å, none at 5.64 Å and none at 6.15 Å", "energy_meV_per_magnetic_atom": 3.3}]}, "structure": {"cell": {"a": 5.638, "b": 8.072, "c": 6.148, "beta": 115.17}, "sites": [["Na", "4e", 0.3632, 0.0923, 0.684], ["Cu", "2a", 0, 0, 0], ["C", "4e", 0.1934, 0.7319, 0.8698], ["O", "4e", 0.0214, 0.2227, 0.1196], ["O", "4e", 0.2144, 0.5751, 0.8264], ["O", "4e", 0.3776, 0.6681, 0.4036]], "relaxed_in": "r²SCAN", "starting_structure": "a measured one from the Crystallography Open Database"}, "ground_state": {"method": "r²SCAN", "program": "dft", "energy_above_hull_meV_per_atom": 0}, "notes_on_the_results": {"notes": ["By their coarse meshes of k-points, the list's energies can be several meV off.", "The magnetic order is undecided, since the lowest states are too close to rank with confidence. One of them has opposed spins and no net moment, and the values are for another.", "No state is clearly lower than this one, of those found from ten collinear starts. The list's distances and energies, per Cu, are from rougher runs with fewer k-points, on the structure relaxed from parallel spins. With the full k-points, and relaxed only where that promised a gain, the best other state lies 0.2 meV per Cu lower. That is so slight that parallel spins are shown by convention. The gap depends on the order: in r²SCAN and on the same k-points, another state, with opposed spins and no net moment, has a gap that is 0.09 eV wider. In the rougher runs, an opposed order at +1.5 meV per Cu has a gap in r²SCAN that is 0.17 eV wider than parallel spins'. The list leaves out further states, from +1.5 up.", "Without a U, the gap in r²SCAN of a compound with moments on an open d shell can be several times too narrow."]}}